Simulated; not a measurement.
{"formula": "Pt5SnP", "space_group": "P4/mmm", "property": "orbital make-up of the electronic states", "method": {"name": "r²SCAN, with Löwdin's projections of the states", "program": "our DFT code", "known_error": "In our tests on 61 crystals, our DFT code and VASP agreed within 0.05 eV on a centre and 1 point on a share nine times in ten, but another choice of orbitals often changes a share by 10 to 60% of itself, and typically moves a centre by 0.1 eV, or by 0.3 for an early metal's d and 0.7 for a metal's p."}, "notes": ["Our DFT code projects the states on free atoms' orbitals, made orthogonal by Löwdin's method, and our own script averages over energy, so counts and shares are approximate.", "A shell's centre is the mean energy of the middle 80% of its filled states, over all its element's atoms, and its marks are the means around their 10% and 90% points. Its count includes its share of the bonds, so a formally empty shell has one too.", "Energies are from the Fermi level, and states are counted down to −12 eV, or −17 for Sn 5s, Sn 5p and P 3p. A shell may have gaps between its marks, so its centre is a mean and needn't be a level. Weight in a distant band can pull a mark far out, and the centre too.", "Densities of states are of both spins, and are converged to about 5%, except beside narrow peaks and in dips. Those at the Fermi level are averaged over about 0.1 eV, so beside a steep edge they take in its tail.", "The rest of the states lies in shells that aren't named, such as most elements' outer s, or in no orbital, as between the atoms. Most metals' empty p shells aren't projected on, so their neighbours' counts and shares take in part of that weight.", "These states are calculated without spin–orbit coupling, which would split Pt 5d and Sn 5p."], "values": {"filled_shells": {"Pt 5d": {"electrons_per_atom": 9.0, "centre_eV": -4.02, "lower_mark_eV": -6.7, "upper_mark_eV": -1.8}, "Sn 5s": {"electrons_per_atom": 1.4, "centre_eV": -8.76, "lower_mark_eV": -11.0, "upper_mark_eV": -1.8}, "Sn 5p": {"electrons_per_atom": 2.6, "centre_eV": -5.45, "lower_mark_eV": -8.1, "upper_mark_eV": -1.6}, "P 3p": {"electrons_per_atom": 3.5, "centre_eV": -6.8, "lower_mark_eV": -8.7, "upper_mark_eV": -2.3}}, "states_at_the_fermi_level_per_eV_per_atom": 0.33, "mean_states_per_eV_per_atom_in_ranges_from_the_fermi_level": {"−1.5 to 0 eV": 0.36, "−0.3 to 0 eV": 0.28, "0 to 0.3 eV": 0.41, "0 to 1.5 eV": 0.47}, "shares_at_the_fermi_level_percent": {"Pt 5d": 57, "Sn 5p": 16, "P 3p": 7, "Sn 5s": 2, "the rest": 19}, "states_at_the_fermi_level_per_eV_per_atom_of_its_element": {"Pt 5d": 0.26, "Sn 5s": 0.052, "Sn 5p": 0.36, "P 3p": 0.16}}, "structure": {"cell": {"a": 3.955, "c": 7.109}, "sites": [["Pt", "1a", 0, 0, 0], ["Pt", "4i", 0, 0.5, 0.2997], ["Sn", "1c", 0.5, 0.5, 0], ["P", "1b", 0, 0, 0.5]], "relaxed_in": "r²SCAN", "starting_structure": "a calculated one from the Materials Project"}, "ground_state": {"method": "r²SCAN", "program": "our DFT code", "energy_above_hull_meV_per_atom": 19, "magnetic_order": "none"}, "notes_on_the_results": {"notes": ["Within 1.5 eV of the Fermi level the density of states, per eV and atom and averaged over about 0.1 eV, is highest (0.85) at the lower end of that range. Within 1.5 eV of the Fermi level it is lowest (0.19) at −0.70 eV."]}, "run_times": {"this_property": ["Our DFT code, r²SCAN single point with density of states (7 atoms, 405 k-points, 2,890-point k-mesh for the density of states): 21 s on 4 vCPUs (AMD EPYC)."]}}